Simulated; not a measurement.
{"formula": "Rb4Fe2S5", "space_group": "P-1", "property": "infrared spectrum", "method": {"name": "r²SCAN+rVV10, from the harmonic vibrations at Γ and the Born charges, with those charges from Berry phases, and with the electronic permittivity in HSE06", "program": "dft", "known_error": "In our tests of r²SCAN on 200 measured infrared and Raman lines of 41 crystals, half of the frequencies were within 1.6% and nine in ten within 7%, soft ones worst, but no intensity was compared with a measurement; none of those tests was on a magnet."}, "notes": ["In our tests HSE06's electronic permittivity was 5% below the measured one in MnO, and 7 to 25% below PBEsol+U's in four oxides.", "By symmetry, the optical modes are 33Ag, seen in Raman spectra alone; and 30Au, seen in infrared spectra alone.", "Only a few kinds of bond are examined in naming a mode's motion, so it may also stretch others.", "The lines are at their harmonic, transverse frequencies. Stability away from Γ wasn't calculated. Intensities are areas, averaged over directions and for a mole of the formula as it's written. A relative one has the largest as 100, and is null where symmetry forbids the line. Only the main shares of the kinetic energy are given.", "The remaining notes are on the crystal's structure and ground state.", "Without a U, the gap in r²SCAN+rVV10 of a compound with moments on an open d shell can be several times too narrow.", "r²SCAN+rVV10 can choose the wrong magnetic order, or give one to a crystal that really has none."], "caution": "Some of these results are doubtful; see the notes after them.", "values": {"infrared_active_lines": 30, "strongest_line_cm-1": 343, "its_intensity_km_per_mol": 345, "total_intensity_km_per_mol": 2016, "highest_polar_longitudinal_frequency_cm-1": 397, "lines": [{"frequency_cm-1": 34, "symmetry": "Au", "relative_intensity": 4, "raman_active": false, "kinetic_energy": "Rb 66%, S 23%"}, {"frequency_cm-1": 39, "symmetry": "Ag", "relative_intensity": null, "raman_active": true, "kinetic_energy": "Rb 72%, S 25%"}, {"frequency_cm-1": 47, "symmetry": "Ag", "relative_intensity": null, "raman_active": true, "kinetic_energy": "Rb 57%, S 36%"}, {"frequency_cm-1": 52, "symmetry": "Ag", "relative_intensity": null, "raman_active": true, "kinetic_energy": "Rb 81%, S 18%"}, {"frequency_cm-1": 53, "symmetry": "Au", "relative_intensity": 1, "raman_active": false, "kinetic_energy": "Rb 80%"}, {"frequency_cm-1": 57, "symmetry": "Au", "relative_intensity": 3, "raman_active": false, "kinetic_energy": "Rb 85%"}, {"frequency_cm-1": 59, "symmetry": "Ag", "relative_intensity": null, "raman_active": true, "kinetic_energy": "Rb 83%"}, {"frequency_cm-1": 61, "symmetry": "Ag", "relative_intensity": null, "raman_active": true, "kinetic_energy": "Rb 55%, S 29%, Fe 16%"}, {"frequency_cm-1": 62, "symmetry": "Au", "relative_intensity": 5, "raman_active": false, "kinetic_energy": "Rb 92%"}, {"frequency_cm-1": 64, "symmetry": "Ag", "relative_intensity": null, "raman_active": true, "kinetic_energy": "Rb 94%"}, {"frequency_cm-1": 66, "symmetry": "Ag", "relative_intensity": null, "raman_active": true, "kinetic_energy": "Rb 84%"}, {"frequency_cm-1": 67, "symmetry": "Au", "relative_intensity": 0, "raman_active": false, "kinetic_energy": "Rb 91%"}, {"frequency_cm-1": 70, "symmetry": "Ag", "relative_intensity": null, "raman_active": true, "kinetic_energy": "Rb 86%"}, {"frequency_cm-1": 70, "symmetry": "Au", "relative_intensity": 1, "raman_active": false, "kinetic_energy": "Rb 80%"}, {"frequency_cm-1": 74, "symmetry": "Ag", "relative_intensity": null, "raman_active": true, "kinetic_energy": "Rb 93%"}, {"frequency_cm-1": 75, "symmetry": "Ag", "relative_intensity": null, "raman_active": true, "kinetic_energy": "Rb 89%"}, {"frequency_cm-1": 78, "symmetry": "Au", "relative_intensity": 13, "raman_active": false, "kinetic_energy": "Rb 69%, S 21%"}, {"frequency_cm-1": 80, "symmetry": "Au", "relative_intensity": 6, "raman_active": false, "kinetic_energy": "Rb 83%"}, {"frequency_cm-1": 84, "symmetry": "Ag", "relative_intensity": null, "raman_active": true, "kinetic_energy": "Rb 95%"}, {"frequency_cm-1": 85, "symmetry": "Au", "relative_intensity": 11, "raman_active": false, "kinetic_energy": "Rb 62%, S 20%, Fe 18%"}, {"frequency_cm-1": 87, "symmetry": "Ag", "relative_intensity": null, "raman_active": true, "kinetic_energy": "Rb 64%, S 28%"}, {"frequency_cm-1": 91, "symmetry": "Au", "relative_intensity": 1, "raman_active": false, "kinetic_energy": "Rb 75%, S 16%"}, {"frequency_cm-1": 92, "symmetry": "Au", "relative_intensity": 9, "raman_active": false, "kinetic_energy": "Rb 67%, S 21%"}, {"frequency_cm-1": 96, "symmetry": "Ag", "relative_intensity": null, "raman_active": true, "kinetic_energy": "S 51%, Rb 49%"}, {"frequency_cm-1": 99, "symmetry": "Au", "relative_intensity": 2, "raman_active": false, "kinetic_energy": "S 69%, Rb 28%", "motion": "bends Fe₄S₁₀ groups"}, {"frequency_cm-1": 100, "symmetry": "Ag", "relative_intensity": null, "raman_active": true, "kinetic_energy": "Rb 55%, Fe 24%, S 21%"}, {"frequency_cm-1": 105, "symmetry": "Au", "relative_intensity": 11, "raman_active": false, "kinetic_energy": "S 38%, Rb 35%, Fe 26%"}, {"frequency_cm-1": 110, "symmetry": "Au", "relative_intensity": 26, "raman_active": false, "kinetic_energy": "Rb 54%, Fe 24%, S 22%"}, {"frequency_cm-1": 110, "symmetry": "Ag", "relative_intensity": null, "raman_active": true, "kinetic_energy": "S 38%, Fe 34%, Rb 28%"}, {"frequency_cm-1": 114, "symmetry": "Ag", "relative_intensity": null, "raman_active": true, "kinetic_energy": "Fe 47%, S 42%", "motion": "bends Fe₄S₁₀ groups"}, {"frequency_cm-1": 116, "symmetry": "Au", "relative_intensity": 4, "raman_active": false, "kinetic_energy": "S 37%, Fe 34%, Rb 29%", "motion": "bends Fe₄S₁₀ groups"}, {"frequency_cm-1": 127, "symmetry": "Ag", "relative_intensity": null, "raman_active": true, "kinetic_energy": "Fe 38%, S 35%, Rb 27%"}, {"frequency_cm-1": 133, "symmetry": "Ag", "relative_intensity": null, "raman_active": true, "kinetic_energy": "Rb 50%, Fe 27%, S 23%"}, {"frequency_cm-1": 142, "symmetry": "Ag", "relative_intensity": null, "raman_active": true, "kinetic_energy": "S 92%", "motion": "bends Fe₄S₁₀ groups"}, {"frequency_cm-1": 144, "symmetry": "Au", "relative_intensity": 5, "raman_active": false, "kinetic_energy": "S 83%", "motion": "bends Fe₄S₁₀ groups"}, {"frequency_cm-1": 149, "symmetry": "Au", "relative_intensity": 5, "raman_active": false, "kinetic_energy": "S 89%", "motion": "bends Fe₄S₁₀ groups"}, {"frequency_cm-1": 158, "symmetry": "Ag", "relative_intensity": null, "raman_active": true, "kinetic_energy": "S 66%, Fe 29%", "motion": "bends Fe₄S₁₀ groups"}, {"frequency_cm-1": 159, "symmetry": "Au", "relative_intensity": 13, "raman_active": false, "kinetic_energy": "S 74%, Fe 20%", "motion": "bends Fe₄S₁₀ groups"}, {"frequency_cm-1": 164, "symmetry": "Ag", "relative_intensity": null, "raman_active": true, "kinetic_energy": "S 74%, Fe 24%", "motion": "bends Fe₄S₁₀ groups"}, {"frequency_cm-1": 164, "symmetry": "Au", "relative_intensity": 9, "raman_active": false, "kinetic_energy": "S 58%, Fe 37%", "motion": "bends Fe₄S₁₀ groups"}, {"frequency_cm-1": 170, "symmetry": "Ag", "relative_intensity": null, "raman_active": true, "kinetic_energy": "S 92%", "motion": "bends Fe₄S₁₀ groups"}, {"frequency_cm-1": 182, "symmetry": "Au", "relative_intensity": 3, "raman_active": false, "kinetic_energy": "S 83%", "motion": "bends Fe₄S₁₀ groups"}, {"frequency_cm-1": 184, "symmetry": "Ag", "relative_intensity": null, "raman_active": true, "kinetic_energy": "S 83%, Fe 15%", "motion": "bends Fe₄S₁₀ groups"}, {"frequency_cm-1": 187, "symmetry": "Au", "relative_intensity": 2, "raman_active": false, "kinetic_energy": "S 79%, Fe 18%", "motion": "bends Fe₄S₁₀ groups"}, {"frequency_cm-1": 198, "symmetry": "Ag", "relative_intensity": null, "raman_active": true, "kinetic_energy": "S 63%, Fe 33%", "motion": "bends Fe₄S₁₀ groups"}, {"frequency_cm-1": 201, "symmetry": "Au", "relative_intensity": 27, "raman_active": false, "kinetic_energy": "S 85%", "motion": "bends Fe₄S₁₀ groups"}, {"frequency_cm-1": 211, "symmetry": "Ag", "relative_intensity": null, "raman_active": true, "kinetic_energy": "S 70%, Fe 29%", "motion": "bends Fe₄S₁₀ groups"}, {"frequency_cm-1": 270, "symmetry": "Au", "relative_intensity": 7, "raman_active": false, "kinetic_energy": "S 71%, Fe 29%", "motion": "stretches Fe–S antisymmetrically"}, {"frequency_cm-1": 272, "symmetry": "Ag", "relative_intensity": null, "raman_active": true, "kinetic_energy": "S 65%, Fe 34%", "motion": "stretches Fe–S antisymmetrically"}, {"frequency_cm-1": 293, "symmetry": "Ag", "relative_intensity": null, "raman_active": true, "kinetic_energy": "S 65%, Fe 35%", "motion": "stretches Fe–S antisymmetrically"}, {"frequency_cm-1": 297, "symmetry": "Au", "relative_intensity": 4, "raman_active": false, "kinetic_energy": "S 80%, Fe 20%", "motion": "stretches Fe–S"}, {"frequency_cm-1": 302, "symmetry": "Ag", "relative_intensity": null, "raman_active": true, "kinetic_energy": "S 77%, Fe 23%", "motion": "stretches Fe–S"}, {"frequency_cm-1": 308, "symmetry": "Au", "relative_intensity": 84, "raman_active": false, "kinetic_energy": "S 64%, Fe 36%", "motion": "stretches Fe–S"}, {"frequency_cm-1": 343, "symmetry": "Au", "relative_intensity": 100, "raman_active": false, "kinetic_energy": "S 85%", "motion": "stretches Fe–S"}, {"frequency_cm-1": 345, "symmetry": "Ag", "relative_intensity": null, "raman_active": true, "kinetic_energy": "S 90%", "motion": "stretches Fe–S symmetrically"}, {"frequency_cm-1": 358, "symmetry": "Ag", "relative_intensity": null, "raman_active": true, "kinetic_energy": "S 61%, Fe 39%", "motion": "stretches Fe–S"}, {"frequency_cm-1": 360, "symmetry": "Au", "relative_intensity": 68, "raman_active": false, "kinetic_energy": "S 60%, Fe 40%", "motion": "stretches Fe–S"}, {"frequency_cm-1": 363, "symmetry": "Au", "relative_intensity": 71, "raman_active": false, "kinetic_energy": "S 60%, Fe 40%", "motion": "stretches Fe–S"}, {"frequency_cm-1": 364, "symmetry": "Ag", "relative_intensity": null, "raman_active": true, "kinetic_energy": "S 73%, Fe 27%", "motion": "stretches Fe–S"}, {"frequency_cm-1": 369, "symmetry": "Au", "relative_intensity": 5, "raman_active": false, "kinetic_energy": "S 63%, Fe 37%", "motion": "stretches Fe–S"}, {"frequency_cm-1": 372, "symmetry": "Ag", "relative_intensity": null, "raman_active": true, "kinetic_energy": "S 64%, Fe 35%", "motion": "stretches Fe–S"}, {"frequency_cm-1": 374, "symmetry": "Au", "relative_intensity": 85, "raman_active": false, "kinetic_energy": "S 62%, Fe 38%", "motion": "stretches Fe–S antisymmetrically"}, {"frequency_cm-1": 385, "symmetry": "Ag", "relative_intensity": null, "raman_active": true, "kinetic_energy": "S 64%, Fe 36%", "motion": "stretches Fe–S"}]}, "structure": {"cell": {"a": 7.27, "b": 8.558, "c": 10.34, "alpha": 77.73, "beta": 85.51, "gamma": 81}, "sites": [["Rb", "2i", 0.0492, 0.1101, 0.2538], ["Rb", "2i", 0.2188, 0.575, 0.3713], ["Rb", "2i", 0.4033, 0.7902, 0.9898], ["Rb", "2i", 0.4161, 0.8342, 0.5838], ["Fe", "2i", 0.0915, 0.4188, 0.9043], ["Fe", "2i", 0.2689, 0.2341, 0.7174], ["S", "2i", 0.0861, 0.1614, 0.9025], ["S", "2i", 0.1476, 0.1975, 0.5368], ["S", "2i", 0.2034, 0.4485, 0.0932], ["S", "2i", 0.2694, 0.5023, 0.7226], ["S", "2i", 0.4491, 0.909, 0.259]], "relaxed_in": "r²SCAN+rVV10", "starting_structure": "a calculated one from the Materials Project"}, "ground_state": {"method": "r²SCAN+rVV10", "program": "dft", "energy_above_hull_meV_per_atom": 0, "magnetic_order": "antiferromagnetic"}, "notes_on_the_results": {"notes": ["The second strongest line, at 374 cm⁻¹, is 85% as strong as the strongest, so a small error could make them change places.", "The Born charges, as means over directions and each element's atoms, are 1.24 for Rb, 1.58 for Fe and −1.62 for S. A line's dipole needn't follow from the mean Born charges, since their principal values run from 0.87 to 1.53 for Rb, from 0.79 to 2.45 for Fe and from −3.15 to −0.51 for S."]}, "run_times": {"this_property": ["r²SCAN+rVV10 finite-difference Γ-point phonons with their ground state (22 atoms, 45 k-points, spin-polarised): 25 min on 16 vCPUs (AMD EPYC).", "r²SCAN+rVV10 single point with Berry-phase polarisation, 67 runs (22 atoms, 100 k-points, spin-polarised): 38 s to 3.0 min each on 16 vCPUs, summing to 83 min.", "HSE06 single point (22 atoms, 18 k-points, spin-polarised): 64 s on 16 vCPUs (AMD EPYC).", "HSE06 DFPT permittivity and Born charges with their ground state (22 atoms, 18 k-points, further k-points of its own for the field's response, spin-polarised): 22 min on 32 vCPUs (Intel Xeon).", "Together these used 41 vCPU-hours."]}}